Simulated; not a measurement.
{"formula": "RbOsOBr4", "space_group": "C2/m", "property": "a calculation that gave no result", "of": {"calculation": "a calculation of field gradients", "settings": {"element": "Os", "spin_orbit": false}}, "method": {"name": "a calculation of field gradients, for the crystal as relaxed in r²SCAN+rVV10", "program": "dft"}, "notes": ["The remaining notes are on the crystal's structure and ground state.", "Without a U, the gap in r²SCAN+rVV10 of a compound with moments on an open d shell can be several times too narrow.", "r²SCAN+rVV10 can choose the wrong magnetic order, or give one to a crystal that really has none."], "caution": "The crystal's structure or ground state is in some doubt; see the notes after the results.", "structure": {"cell": {"a": 12.967, "b": 3.764, "c": 7.9, "beta": 108.75}, "sites": [["Rb", "2a", 0, 0, 0], ["Os", "2d", 0, 0.5, 0.5], ["O", "2c", 0, 0, 0.5], ["Br", "4i", 0.3507, 0, 0.2031], ["Br", "4i", 0.3588, 0, 0.6507]], "relaxed_in": "r²SCAN+rVV10", "starting_structure": "a calculated one from the Open Quantum Materials Database"}, "ground_state": {"method": "r²SCAN+rVV10", "program": "dft", "energy_above_hull_meV_per_atom": 30, "magnetic_order": "antiferromagnetic"}, "notes_on_the_results": {"notes": ["The electrons settled in another state when they were calculated again.", "The remaining notes are on the crystal's structure and ground state.", "The ground state leaves out spin–orbit coupling, which is strong on Os, and can change or remove the moments, and with them the order and any gap.", "A further run with spin–orbit coupling ended with markedly other moments than the ground state's, which may or may not be the coupling's doing."]}, "run_times": {"this_calculation": ["r²SCAN+rVV10 single point with electric field gradients, 3 runs (14 atoms, 120 k-points, spin-polarised, 800 eV cutoff): 19 to 30 min each on 16 vCPUs (Intel Xeon), summing to 74 min."]}}